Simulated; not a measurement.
{"formula": "RbAg2BiCl6", "space_group": "R3", "property": "relaxed structure and formation energy", "method": {"name": "r²SCAN+rVV10", "program": "dft"}, "notes": ["A learned potential took the relaxation's first steps, and DFT finished it. No distortion of lower symmetry was looked for, except any that an order of spins or orbitals brings, so the crystal may be unstable against one.", "The values with spin–orbit coupling rest on a further run, with no atom moved. All the others leave it out. In our tests on four compounds of Pb, formation energies lay 0.12 eV per atom below measured enthalpies on average without the coupling, and 0.03 below with it.", "The hull is built from a list of measured and predicted phases of these elements, in the same method. Most of those were relaxed by a learned potential and then loosely by DFT, which in a few left the potential's cell as it was.", "In our tests the cohesive energies of 22 transition metals missed by 0.4 eV per atom on average, and a compound carries its elements' errors in proportion.", "Without spin–orbit coupling, which lowers free atoms of Tl, Pb, Bi and Po, the cohesive energy is too high.", "A label such as Ag1 counts that element's sites, in the structure's order.", "The formation energy is relative to bcc Rb, fcc Ag, rhombohedral Bi and Cl₂ molecules.", "Our list of phases has no other structure of this formula, so none was compared.", "r²SCAN+rVV10 puts Cu's and Ag's filled d levels too high, so such a compound's gap is typically 1 to 2 eV too narrow, and can close.", "With spin–orbit coupling a gap in r²SCAN+rVV10 is usually too narrow, so it needn't be nearer the real one than the gap without."], "structure": {"cell": {"a": 7.123, "c": 19.002}, "sites": [["Rb", "3a", 0, 0, 0], ["Ag", "3a", 0, 0, 0.2035], ["Ag", "3a", 0, 0, 0.7295], ["Bi", "3a", 0, 0, 0.5316], ["Cl", "9b", 0.0113, 0.3338, 0.7951], ["Cl", "9b", 0.1047, 0.7582, 0.2899]], "relaxed_in": "r²SCAN+rVV10", "before_relaxation": {"source": "a calculated one from the Alexandria database", "space_group": "R3", "cell": {"a": 7.272, "c": 19.501}, "sites": [["Rb", "3a", 0, 0, 0], ["Ag", "3a", 0, 0, 0.2029], ["Ag", "3a", 0, 0, 0.7294], ["Bi", "3a", 0, 0, 0.5275], ["Cl", "9b", 0.0082, 0.3336, 0.7922], ["Cl", "9b", 0.101, 0.7483, 0.2835]]}}, "values": {"formation_energy_eV_per_atom": -1.219, "energy_above_hull_meV_per_atom": 37, "cohesive_energy_eV_per_atom": 2.98, "band_gap_eV": 2.9, "gap_is_direct": false, "least_direct_gap_eV": 2.92, "density_g_per_cm3": 4.31, "volume_Å3_per_atom": 27.83, "magnetic_order": "none", "formation_energy_with_spin_orbit_eV_per_atom": -1.174, "band_gap_with_spin_orbit_eV": 2.02, "least_direct_gap_with_spin_orbit_eV": 2.07, "dimensions_of_bonding": 3, "is_polar": true, "nearest_neighbours_Å": {"Ag–Cl": 2.65, "Bi–Cl": 2.68, "Rb–Cl": 3.18}, "neighbours": {"Rb": "6 Cl (3 at 3.18 and 3 at 3.38 Å) [RbCl₆ octahedron, angles 74 to 114°]", "Ag1": "6 Cl at 2.74 Å [AgCl₆ octahedron, angles 80 to 98°]", "Ag2": "6 Cl (3 at 2.65 and 3 at 2.87 Å) [AgCl₆ octahedron, angles 76 to 100°]", "Bi": "6 Cl (3 at 2.68 and 3 at 2.79 Å) [BiCl₆ octahedron, angles 80 to 99°]", "Cl1": "2 Ag at 2.65 and 2.74 Å, 1 Bi at 2.79 Å and 1 Rb at 3.38 Å", "Cl2": "1 Bi at 2.68 Å, 2 Ag at 2.74 and 2.87 Å and 1 Rb at 3.18 Å"}, "shortest_distances_of_other_pairs_Å": {"Ag–Bi": 3.76, "Rb–Ag": 3.87}, "lowest_mixture_of_other_formulas": [{"formula": "AgCl", "space_group": "Fm-3m", "share_of_atoms": 0.4, "formation_energy_eV_per_atom": -0.673, "structure_is_from": "the Materials Project"}, {"formula": "RbBi2Cl7", "space_group": "P-1", "share_of_atoms": 0.333, "formation_energy_eV_per_atom": -1.485, "structure_is_by_analogy": true}, {"formula": "Rb2BiCl5", "space_group": "Pnma", "share_of_atoms": 0.267, "formation_energy_eV_per_atom": -1.843, "structure_is_from": "Alexandria"}], "energy_above_that_mixture_meV_per_atom": 37}, "notes_on_the_results": {"notes": ["Through its 6 Cl, Ag1 shares edges with 3 Bi, and corners with 6 Ag (Ag–Cl–Ag 131 to 158°). Through its 6 Cl, Ag2 shares a face with 1 Bi, and corners with 6 Ag (Ag–Cl–Ag 131 to 158°) and 3 Bi. Through its 6 Cl, Bi shares a face with 1 Ag, edges with 3 Ag, and corners with 3 Ag. That count leaves out Rb.", "No moments survive from a start with parallel spins.", "The band gap is indirect, from the zone-boundary point k = (0, 0.5, 1) to Γ. The least direct gap lies at a point near k = (0, 0, 0.2). Here k is in the reciprocal axes of the conventional cell."], "on_the_method": {"known_error": "On compounds with a large volume per atom in our tests, it missed measured formation enthalpies by 0.06 eV per atom and volumes by 1.7% on average. Its competing phases and elements may have used any of our builds. Put on one zero, their energies agreed within 0.13 meV per atom in nine of ten, but about one magnetic run in fifty ended in another state."}}, "run_times": {"relaxation_and_ground_state": ["The learned potential PET-MAD, first guess at the structure, which DFT may not use (10 atoms): 9 s on 4 vCPUs (AMD EPYC).", "r²SCAN+rVV10 single point, 3 runs (10 atoms): from 9 s (25 k-points) to 25 s (162 k-points) on 4 vCPUs (Intel Xeon), summing to 57 s.", "r²SCAN+rVV10 relaxation (10 atoms, 50 k-points, 6 steps): 11 s on 16 vCPUs (Intel Xeon).", "r²SCAN+rVV10 single point with band energies, 3 runs (10 atoms, 50 k-points): from 14 s (bands at 11 k-points) to 29 s (bands at 41 k-points) on 4 vCPUs (Intel Xeon), summing to 57 s.", "r²SCAN+rVV10+SOC single point with band energies, 2 runs (10 atoms, 25 k-points): 4 s (bands at 9 k-points) and 13 s (with a search for the band edges over many further k-points) on 16 vCPUs.", "Together these used 16 vCPU-minutes."]}}